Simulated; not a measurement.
{"formula": "MgTi2VO6", "space_group": "R3", "property": "lattice thermal conductivity", "of": {"temperature_K": 300}, "method": {"name": "the phonons' Boltzmann equation with three-phonon, four-phonon and isotope scattering but none by spins, and wave-like tunnelling between branches, on forces from r²SCAN+U", "program": "The DFT code, phono3py 4.13 and FourPhonon 1.3, with our own scripts for the force constants", "known_error": "In our test of r²SCAN near 300 K on 44 crystals that are bonded in three dimensions, it lay typically 13% above single crystals' measured values and 50% above polycrystals', and one in ten was off by a factor of 2. None of those was a metal or a magnet, or held hydrogen."}, "notes": ["The conductivity is a mean over directions, for the perfect lattice as it is at 0 K, whether or not that survives to this temperature.", "The force constants were fitted to the forces in 70 randomly displaced supercells, with Born charges found by perturbation theory with PBEsol+U, on the crystal as relaxed in that, with a U of 2.4 eV on V.", "The forces are those of the antiferromagnetic state that was calculated, at 0 K. Heat that the spins carry is left out, and so is their scattering of phonons. That scattering would lower the lattice's part, above all where the spins are disordered. In our test at 300 K, MnF₂, MnO and MnTe, and NiO and Fe₂O₃ with a U, came out at 0.7 to 1.4 times their measured conductivities, but Cr₂O₃ at 3.4 times.", "The strongest bonds set the cubic forces' share, which says little of a loosely held atom.", "The carriers' medians are weighted by the heat that each mode carries, and that of the free path needn't be the product of the other two. These medians follow whichever modes still carry the heat, so more scattering can raise them.", "Branches are counted from the lowest at each wavevector.", "The phonons' mesh has 1,089 wavevectors, and a listed mode's share of the heat is that of all its equivalent wavevectors together. The modes nearest Γ also stand for the longer waves that the mesh misses, so their shares, and those of the lowest frequencies, depend on the mesh.", "Tunnelling between branches is in the conductivity, and is left out of the shares of the heat and of the medians.", "The crystal is taken as perfectly ordered, and any mixing of its elements on one kind of site, as in a solid solution, would usually lower the conductivity, and greatly if their masses differ widely.", "An element's sites are numbered in the order in which the structure lists them.", "The heat capacity and the diffusivity too are the vibrations' alone.", "Wavevectors q are in the reciprocal axes of the conventional cell.", "The remaining notes are on the crystal's structure and ground state.", "In our tests on oxides, the gap in r²SCAN with a U missed measured ones by 0.5 eV on average, and was about as often too wide as too narrow.", "r²SCAN+U can choose the wrong magnetic order, or give one to a crystal that really has none."], "values": {"conductivity_W_per_m_K": 12, "conductivity_by_axis_W_per_m_K": {"a": 12, "b": 12, "c": 13}, "isotopically_pure_conductivity_W_per_m_K": 12, "conductivity_in_100_nm_grains_W_per_m_K": 8.0, "conductivity_by_axis_within_one_100_nm_grain_W_per_m_K": {"a": 8.0, "b": 8.0, "c": 8.2}, "frequency_below_which_heat_is_carried_in_100_nm_grains_cm-1": {"50%": 133, "90%": 257}, "percent_of_heat_by_the_lowest_three_branches_in_100_nm_grains": 77, "lattice_thermal_diffusivity_mm2_per_s": 4.1, "isochoric_heat_capacity_MJ_per_m3_K": 3.0, "heat_carriers": {"median_free_path_nm": 37, "median_speed_km_per_s": 4.4, "median_lifetime_ps": 7.0, "percent_of_heat_capacity_that_carries_half_the_heat": 1.0}, "frequency_below_which_heat_is_carried_cm-1": {"50%": 103, "90%": 225}, "percent_of_heat_by_frequency_cm-1": {"0 to 50": 12, "50 to 100": 36, "100 to 150": 26, "150 to 200": 14, "200 to 250": 6, "250 to 300": 4, "over 300": 4}, "percent_of_heat_by_branch": {"1": 25, "2": 29, "3": 30, "4": 3, "5": 2, "6": 2, "7 to 30": 9}, "modes_that_carry_the_most_heat": [{"branch": 3, "at": "q = (1/11, 0, 0)", "equivalent_wavevectors": 6, "frequency_cm-1": 60, "speed_km_per_s": 8.6, "lifetime_ps": 32, "percent_of_heat": 7.0}, {"branch": 3, "at": "q = (0, 0, 1/3)", "equivalent_wavevectors": 2, "frequency_cm-1": 67, "speed_km_per_s": 8.2, "lifetime_ps": 45, "percent_of_heat": 4.0}, {"branch": 1, "at": "q = (1/11, 0, 0)", "equivalent_wavevectors": 6, "frequency_cm-1": 31, "speed_km_per_s": 4.5, "lifetime_ps": 48, "percent_of_heat": 2.9}, {"branch": 2, "at": "q = (0, 1/11, 1/3)", "equivalent_wavevectors": 6, "frequency_cm-1": 51, "speed_km_per_s": 4.6, "lifetime_ps": 45, "percent_of_heat": 2.9}, {"branch": 2, "at": "q = (1/11, 0, 0)", "equivalent_wavevectors": 6, "frequency_cm-1": 34, "speed_km_per_s": 4.9, "lifetime_ps": 36, "percent_of_heat": 2.6}, {"branch": 3, "at": "q = (1/11, 0, 1/3)", "equivalent_wavevectors": 6, "frequency_cm-1": 90, "speed_km_per_s": 8.3, "lifetime_ps": 12, "percent_of_heat": 2.5}, {"branch": 2, "at": "q = (1/11, 0, 1/3)", "equivalent_wavevectors": 6, "frequency_cm-1": 48, "speed_km_per_s": 4.5, "lifetime_ps": 37, "percent_of_heat": 2.2}, {"branch": 1, "at": "q = (0, 1/11, 1/3)", "equivalent_wavevectors": 6, "frequency_cm-1": 47, "speed_km_per_s": 4.5, "lifetime_ps": 32, "percent_of_heat": 2.0}], "heat_capacity_weighted_anharmonic_linewidth_percent_of_frequency": 1.3, "cubic_forces_at_classical_thermal_displacements_percent_of_harmonic": 16, "four_phonon_percent_of_heat_carrying_phonons_scattering": 3, "tunnelling_percent_of_conductivity": 3}, "structure": {"cell": {"a": 5.081, "c": 13.844}, "sites": [["Mg", "3a", 0, 0, 0], ["Ti", "3a", 0, 0, 0.2099], ["Ti", "3a", 0, 0, 0.712], ["V", "3a", 0, 0, 0.5062], ["O", "9b", 0.0368, 0.3459, 0.2734], ["O", "9b", 0.0428, 0.6947, 0.7727]], "relaxed_in": "r²SCAN+U (U = 1.4 eV on Ti and 1 eV on V)", "starting_structure": "a calculated one from the Alexandria database"}, "ground_state": {"method": "r²SCAN+U", "program": "dft", "energy_above_hull_meV_per_atom": 21, "magnetic_order": "antiferromagnetic"}, "notes_on_the_results": {"notes": ["The conductivity would be 3% higher without four-phonon scattering, and unchanged in the relaxation-time approximation.", "Our own correction for the longest sound waves, which phono3py's mesh samples poorly, gives 12% of the conductivity.", "The grains' walls are taken to scatter every phonon. The conductivity in grains includes 0.39 W/(m K) of tunnelling, which was calculated again with the walls' scattering added to the modes' widths. The values by axis within one grain include tunnelling.", "Tunnelling isn't calculated again for the mean values without four-phonon scattering and with one isotope of each element, but is held at 0.39 W/(m K).", "By the fitted force constants, the lowest optical mode at Γ is 233 cm⁻¹, moving the atoms mostly along c, with 48% of its kinetic energy on V, 37% on Ti (37% on Ti1) and 11% on Mg; and the lowest mode of the waves that double the cell, at q = (0, 1/2, 1), is 148 cm⁻¹, with 48% of its kinetic energy on Ti (27% on Ti1 and 22% on Ti2), 25% on O (13% on O1 and 12% on O2) and 19% on V. A mode can be low because its atoms are heavy, so these shares needn't show which atom is held most loosely.", "A separate calculation of its harmonic spectrum, by frozen waves, found no imaginary mode at its own wavevectors."]}, "run_times": {"this_property": ["Drawing of randomly displaced supercells: 3 s on 4 vCPUs (AMD EPYC).", "r²SCAN+U single point, 74 runs (spin-polarised): from 20 s (60 atoms, 2×2×2 k-mesh) to 1.9 min (100 atoms, 16 k-points) on 16 vCPUs, summing to 61 min.", "PBEsol+U single point (20 atoms, 49 k-points, spin-polarised): 14 s on 4 vCPUs (AMD EPYC).", "PBEsol+U single point, 2 runs (20 atoms, spin-polarised): 12 s (242 k-points) and 13 s (256 k-points) on 16 vCPUs (AMD EPYC).", "PBEsol+U relaxation (20 atoms, 108 k-points, spin-polarised, 6 steps): 16 s on 16 vCPUs (AMD EPYC).", "PBEsol+U single point with band energies, 3 runs (20 atoms, 242 k-points, spin-polarised): from 15 s (bands at 19 k-points) to 36 s (bands at 120 k-points) on 16 vCPUs (AMD EPYC), summing to 73 s.", "PBEsol+U DFPT permittivity and Born charges with their ground state (20 atoms, 108 k-points, further k-points of its own for the field's response, spin-polarised): 33 s on 16 vCPUs (AMD EPYC).", "phono3py and FourPhonon, phonon Boltzmann transport with three-phonon scattering and randomly sampled four-phonon processes, after a fit of force constants to given forces (10 atoms, 1,089 three-phonon q-points): 3.9 min on 16 vCPUs (Intel Xeon).", "Together these used 18 vCPU-hours."]}}